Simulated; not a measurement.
{"formula": "Ir2InB2", "space_group": "Fddd", "property": "relaxed structure and formation energy", "method": {"name": "r²SCAN", "program": "our DFT code", "known_error": "On alloys and other crystals with few anions or none in our tests, it missed measured formation enthalpies by 0.05 eV per atom and volumes by 1.5% on average. Its competing phases and elements may have used any of our builds. Put on one zero, their energies agreed within 0.13 meV per atom in nine of ten, but about one magnetic run in fifty ended in another state."}, "notes": ["A learned potential took the relaxation's first steps, and DFT finished it. No distortion of lower symmetry was looked for, except any that an order of spins or orbitals brings, so the crystal may be unstable against one.", "The values with spin–orbit coupling rest on a further run, with no atom moved. All the others leave it out. In our tests on six compounds, our DFT code and VASP differed by 0.01 eV per atom on average in the coupling's effect on the formation energy.", "The hull is built from a list of measured and predicted phases of these elements, in the same method. Most of those were relaxed by a learned potential and then loosely by DFT, which in a few left the potential's cell as it was.", "In our tests the cohesive energies of 22 transition metals missed by 0.4 eV per atom on average, and a compound carries its elements' errors in proportion.", "The states at the Fermi level are averaged over about 0.1 eV."], "structure": {"origin_choice": 2, "cell": {"a": 4.983, "b": 9.49, "c": 11.716}, "sites": [["Ir", "16g", 0.125, 0.125, 0.5035], ["In", "8a", 0.125, 0.125, 0.125], ["B", "16f", 0.125, 0.4498, 0.125]], "relaxed_in": "r²SCAN", "before_relaxation": {"source": "a calculated one from the Alexandria database", "space_group": "Fddd", "origin_choice": 2, "cell": {"a": 5.051, "b": 9.532, "c": 11.776}, "sites": [["Ir", "16g", 0.125, 0.125, 0.5032], ["In", "8a", 0.125, 0.125, 0.125], ["B", "16f", 0.125, 0.4497, 0.125]]}}, "values": {"formation_energy_eV_per_atom": -0.223, "energy_above_hull_meV_per_atom": 27, "cohesive_energy_eV_per_atom": 6.03, "band_gap_eV": 0.0, "states_at_fermi_level_per_eV_per_atom": 0.18, "unenhanced_sommerfeld_coefficient_mJ_per_K2_per_mol_of_atoms": 0.42, "density_g_per_cm3": 12.49, "volume_Å3_per_atom": 13.85, "magnetic_order": "none", "formation_energy_with_spin_orbit_eV_per_atom": -0.207, "band_gap_with_spin_orbit_eV": 0.0, "states_at_fermi_level_with_spin_orbit_per_eV_per_atom": 0.19, "dimensions_of_bonding": 3, "is_polar": false, "nearest_neighbours_Å": {"Ir–B": 2.08, "Ir–In": 2.87}, "neighbours": {"Ir": "4 B (2 at 2.08 and 2 at 2.19 Å), 3 Ir (2 at 2.68 and 1 at 2.85 Å) and 4 In (2 at 2.87 and 2 at 3.07 Å)", "In": "8 Ir (4 at 2.87 and 4 at 3.07 Å) and 6 B (4 at 3.00 and 2 at 3.08 Å) [4 more B at 3.26 Å]", "B": "4 Ir (2 at 2.08 and 2 at 2.19 Å) and 3 In (2 at 3.00 and 1 at 3.08 Å)"}, "shortest_distances_of_other_pairs_Å": {"In–In": 3.97}, "lowest_mixture_of_other_formulas": [{"formula": "Ir2In2B", "space_group": "Immm", "share_of_atoms": 0.5, "formation_energy_eV_per_atom": -0.287, "structure_is_by_analogy": true}, {"formula": "Ir4B5", "space_group": "P2_1/m", "share_of_atoms": 0.45, "formation_energy_eV_per_atom": -0.238, "structure_is_from": "our own calculations"}, {"formula": "B", "share_of_atoms": 0.05}], "energy_above_that_mixture_meV_per_atom": 27}, "notes_on_the_results": {"notes": ["The formation energy is relative to fcc Ir, tetragonal In and α-rhombohedral B.", "Another structure of this formula, one from OQMD in space group I4/mmm, lies 14 meV per atom below the crystal. That structure has a formation energy of −0.237 eV per atom and 12.6 Å³ per atom, and is listed with 5 atoms in its primitive cell. On its own mesh of k-points, that structure's gap is zero in r²SCAN.", "No lower state came from starting with parallel spins.", "Its electrons could fill whole bands, but these overlap the next by at least 1.93 eV."]}, "run_times": {"relaxation_and_ground_state": ["The learned potential PET-MAD, first guess at the structure, which DFT may not use (10 atoms): 9 s on 4 vCPUs (Intel Xeon).", "Our DFT code, r²SCAN single point, 5 runs (10 atoms): from 8 s (60 k-points, spin-polarised) to 17 s (768 k-points) on 4 vCPUs (AMD EPYC), summing to 53 s.", "Our DFT code, r²SCAN relaxation (10 atoms, 256 k-points, 6 steps): 7 s on 16 vCPUs (AMD EPYC).", "Our DFT code, r²SCAN single point with band energies (10 atoms, 8×8×8 k-mesh, bands at 298 k-points): 8 s on 16 vCPUs (AMD EPYC).", "Our DFT code, r²SCAN single point with density of states (10 atoms, 162 k-points, 1,296-point k-mesh for the density of states): 8 s on 16 vCPUs (AMD EPYC).", "Our DFT code, r²SCAN+SOC single point with density of states (10 atoms, 162 k-points, 1,296-point k-mesh for the density of states): 20 s on 16 vCPUs (AMD EPYC).", "Together these used 16 vCPU-minutes."]}}